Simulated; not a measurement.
{"material": "amorphous SiO₂/largely crystalline HfO₂ with an oxide layer of 75% P and 25% Zr", "family": "dipole layers between amorphous silica and largely crystalline hafnia", "design": {"dopant": "Zr", "codopant": "P", "share": 75}, "added_cations_1e14_per_cm2": {"P": 5.44, "Zr": 1.81}, "method": "Learned potentials made this structure. NEP89 quenched the two films, and PET-MAD relaxed them, and then, with every mass set to 25 u, melted the middle of the stack at 5000 K, held it at 3200 K for 4.5 ps, cooled it to 1400 K in 9 ps and then to 100 K, and relaxed it. r²SCAN at 500 eV (PAW, Γ point, dipole correction) then relaxed it for up to 12 steps, towards 0.12 eV/Å. Atoms tagged 0 stayed where the potentials put them, and those tagged 2 moved as one body. The undoped stacks' and crystalline oxides' values were calculated beforehand in the DFT code, with the same PAW files. A threshold shift is the vacuum step of a blank, which is the same stack with a layer of HfO₂, less this stack's. In trials with P alone, no chain of bonds joined the silica to the hafnia in 3 of 16 cells. The shift of such a cell is that of two separate faces with the oxide between them, and not of a bonded gate stack.", "check_against_measurements": "This method missed its check: for six elements, differences between mean shifts were 0.32 V off, where 0.25 was allowed and predicting no change gives 0.44. That supports a large change's direction, and not its size. The other quantities are unchecked. No measured shift was compared for P. No measured shift was compared for Zr.", "limits": "There is no silicon channel, gate metal or fixed charge, and the layer was put at the interface by hand. The potentials have no explicit long-range electrostatics. PET-MAD's energies favour large dipoles more than r²SCAN's do, so it probably exaggerates differences between layers. The slab's free faces can set its gap. The melt's height is fixed by an assumed volume for each oxide, which the added thickness mostly repeats.", "note": "This is one small glass. Its step scatters from glass to glass by 0.6 to 1.2 V, depending on the layer, so only the mean of many is a prediction. A state's shares are as the DFT code divides it among the atoms, and another division would give other shares.", "zero_of_the_shifts": "The blank only adds HfO₂ to HfO₂, which should shift nothing, yet its vacuum step lies 0.26 ± 0.05 V from that of the stack with no layer, for an unknown cause. So the zero of these shifts is unsure by about that much, and those from the blank were mostly more negative than the measured ones.", "threshold_shift_of_all_cells_V": {"mean": -0.471, "standard_error": 0.108, "cells": 128, "mean_from_the_stack_with_no_layer": -0.206}, "r2SCAN": {"vacuum_step_hafnia_less_silica_eV": 0.697, "slab_gap_eV": 1.996, "highest_filled_state_shares": {"O": 0.93, "Si": 0.0, "Hf": 0.05, "P": 0.0, "Zr": 0.02}, "lowest_empty_state_shares": {"O": 0.51, "Si": 0.49, "Hf": 0.0, "P": 0.0, "Zr": 0.0}, "threshold_shift_V": -1.647, "largest_force_left_eV_per_angstrom": 0.076, "dopants": {"P": {"effective_coordination_number": 3.93, "oxygen_bond_angstrom": 1.539, "share_of_its_oxygens_on_Si": 0.0, "share_of_its_oxygens_on_Hf": 0.78}, "Zr": {"effective_coordination_number": 4.82, "oxygen_bond_angstrom": 2.054, "share_of_its_oxygens_on_Si": 0.0, "share_of_its_oxygens_on_Hf": 0.82}}, "Si_O_Si_bridges": 47, "oxygens_on_one_Si": 1, "O_O_bonds": 0}, "structure_from_the_learned_potentials": {"cell_angstrom": [10.5, 10.5, 30.0], "elements": "O O O O Si O O Si O O O Si O O Si O O Si O O O O O O O O O O Si O Si O Si O O Si O Si O O O O Si O Si O O Si O O Si Si Si O O Si O O O O O Si Si O Si Si O Si Si Si O O O O O O O O O O Hf Hf Hf Hf Hf O Hf O O Hf Hf O O O O O O O O Hf O O O Hf Hf O Hf O O Hf Hf O Hf O O Hf O O O O O O Hf O O Hf Hf Hf O O Hf Hf Hf O Hf O O O O O O O O O O P O O O P O O O O O P O Zr P O O O P O O O O O Zr P O", "tags": "010000101011000010001100101101100111011101101010101010001111111000110110212121212221211122121222221122121221111222212111122112112111222211111221111111111111111111111111111", "positions_angstrom": [[1.927, 1.31, 7.644], [8.321, 8.396, 12.264], [3.949, 4.829, 5.873], [0.362, 1.265, 5.523], [1.901, 1.433, 6.011], [4.692, 8.739, 5.389], [6.743, 6.279, 12.305], [2.369, 4.428, 6.003], [1.128, 1.487, 12.375], [0.579, 6.617, 7.447], [2.424, 8.08, 10.464], [5.568, 5.389, 11.603], [9.398, 4.539, 7.224], [5.057, 4.369, 8.074], [8.849, 8.543, 6.069], [2.846, 0.21, 5.497], [0.888, 9.398, 12.059], [0.757, 1.27, 8.761], [10.086, 7.746, 5.348], [2.122, 8.178, 5.868], [9.284, 0.345, 12.347], [9.3, 5.948, 11.924], [7.41, 8.107, 5.436], [7.438, 3.297, 8.449], [5.306, 2.639, 9.997], [5.612, 6.641, 6.683], [4.835, 7.865, 9.452], [4.505, 9.029, 11.791], [5.364, 5.053, 6.643], [0.607, 4.011, 11.897], [4.466, 2.72, 11.391], [6.166, 9.104, 7.507], [8.04, 3.655, 6.972], [2.911, 3.058, 11.121], [0.008, 5.183, 9.569], [8.946, 8.327, 9.26], [9.86, 1.13, 7.956], [0.32, 0.174, 12.929], [4.529, 1.216, 11.976], [0.703, 2.445, 9.866], [2.357, 2.89, 5.45], [8.463, 9.725, 9.972], [8.021, 6.967, 11.604], [6.804, 4.389, 6.162], [1.386, 2.652, 11.342], [1.598, 4.3, 7.459], [8.263, 2.448, 18.472], [5.981, 8.136, 6.199], [6.754, 10.471, 11.823], [1.528, 5.65, 5.248], [5.23, 10.409, 11.319], [9.491, 1.085, 6.369], [6.068, 3.791, 9.178], [8.904, 10.156, 5.917], [3.611, 9.394, 7.695], [0.962, 7.053, 5.93], [5.087, 3.97, 12.243], [10.451, 8.095, 9.856], [8.037, 7.158, 9.981], [1.129, 10.412, 9.622], [6.343, 4.992, 10.221], [8.229, 9.894, 11.602], [3.98, 7.816, 10.833], [8.875, 8.168, 7.643], [4.966, 9.235, 8.586], [0.256, 5.11, 7.962], [4.256, 6.345, 11.454], [10.311, 5.09, 11.114], [3.306, 9.262, 6.096], [1.115, 9.044, 10.497], [5.162, 10.417, 9.677], [8.444, 2.309, 6.149], [2.559, 6.537, 24.69], [1.273, 8.91, 19.515], [2.555, 1.288, 24.692], [3.86, 8.576, 19.403], [6.057, 8.977, 24.748], [9.321, 2.846, 20.71], [4.304, 1.327, 22.738], [5.905, 7.212, 17.758], [9.558, 5.166, 23.218], [4.307, 2.581, 24.322], [0.808, 7.829, 24.32], [9.393, 4.238, 19.069], [7.806, 7.83, 24.32], [4.208, 3.064, 19.02], [0.654, 7.04, 20.709], [9.543, 0.353, 21.133], [7.806, 1.33, 22.737], [0.807, 2.579, 24.321], [0.474, 1.744, 20.516], [2.558, 8.978, 24.752], [2.616, 5.318, 21.146], [0.809, 4.051, 22.932], [0.803, 1.329, 22.736], [2.558, 3.729, 24.75], [9.556, 6.534, 24.69], [7.804, 6.58, 22.735], [3.717, 9.897, 15.195], [1.445, 6.842, 17.137], [6.055, 6.536, 24.69], [9.557, 3.725, 24.743], [7.846, 8.2, 18.99], [2.56, 10.416, 23.223], [3.974, 0.801, 16.913], [6.057, 1.288, 24.692], [6.057, 5.166, 23.219], [0.724, 3.376, 19.078], [9.76, 5.48, 20.791], [7.909, 6.97, 20.504], [4.383, 1.559, 20.463], [7.807, 9.303, 22.932], [6.057, 10.416, 23.222], [9.558, 8.974, 24.743], [6.058, 3.728, 24.747], [7.758, 1.341, 20.686], [4.305, 6.578, 22.733], [9.526, 8.006, 21.011], [5.888, 5.406, 21.131], [6.055, 4.355, 17.267], [4.268, 5.563, 19.136], [4.307, 4.051, 22.933], [4.307, 7.828, 24.32], [4.748, 0.535, 18.781], [3.194, 7.728, 16.459], [7.808, 2.581, 24.321], [0.461, 10.374, 16.527], [5.849, 4.328, 19.386], [4.307, 9.301, 22.933], [2.449, 2.449, 20.676], [6.096, 9.029, 18.901], [4.305, 6.782, 20.697], [9.559, 10.416, 23.22], [0.811, 9.302, 22.934], [2.558, 5.166, 23.22], [7.807, 4.052, 22.931], [6.077, 0.169, 21.059], [7.651, 5.263, 19.263], [6.187, 2.695, 20.566], [5.998, 7.907, 20.637], [2.029, 4.147, 14.57], [9.558, 1.284, 24.693], [0.806, 6.577, 22.736], [2.874, 2.464, 16.308], [2.175, 0.241, 17.369], [9.476, 5.671, 16.572], [10.206, 0.836, 18.595], [4.318, 4.348, 15.572], [8.913, 0.634, 16.596], [2.616, 9.064, 20.176], [0.453, 0.046, 14.504], [2.362, 4.792, 17.056], [0.2, 5.976, 15.71], [5.538, 2.118, 16.102], [8.261, 6.441, 16.008], [5.702, 3.602, 15.926], [0.441, 8.512, 16.778], [2.553, 4.25, 19.392], [4.285, 8.653, 15.879], [5.251, 7.734, 15.091], [2.799, 10.438, 20.869], [1.654, 6.284, 19.043], [8.744, 1.036, 18.044], [7.662, 0.217, 18.821], [9.919, 6.185, 17.993], [5.111, 9.42, 16.988], [2.572, 7.974, 21.311], [6.622, 4.277, 14.95], [6.28, 6.293, 16.188], [2.751, 3.906, 15.82], [9.178, 4.216, 16.888]]}, "structure_after_r2SCAN": {"cell_angstrom": [10.5, 10.5, 30.0], "elements": "O O O O Si O O Si O O O Si O O Si O O Si O O O O O O O O O O Si O Si O Si O O Si O Si O O O O Si O Si O O Si O O Si Si Si O O Si O O O O O Si Si O Si Si O Si Si Si O O O O O O O O O O Hf Hf Hf Hf Hf O Hf O O Hf Hf O O O O O O O O Hf O O O Hf Hf O Hf O O Hf Hf O Hf O O Hf O O O O O O Hf O O Hf Hf Hf O O Hf Hf Hf O Hf O O O O O O O O O O P O O O P O O O O O P O Zr P O O O P O O O O O Zr P O", "tags": "010000101011000010001100101101100111011101101010101010001111111000110110212121212221211122121222221122121221111222212111122112112111222211111221111111111111111111111111111", "positions_angstrom": [[1.927, 1.31, 7.644], [8.264, 8.425, 12.244], [3.949, 4.829, 5.873], [0.362, 1.265, 5.523], [1.901, 1.433, 6.011], [4.692, 8.739, 5.389], [6.744, 6.255, 12.289], [2.369, 4.428, 6.003], [1.202, 1.393, 12.214], [0.579, 6.617, 7.447], [2.458, 8.076, 10.368], [5.561, 5.388, 11.576], [9.398, 4.539, 7.224], [5.057, 4.369, 8.074], [8.849, 8.543, 6.069], [2.846, 0.21, 5.497], [0.859, 9.312, 11.956], [0.757, 1.27, 8.761], [10.086, 7.746, 5.348], [2.122, 8.178, 5.868], [9.311, 0.354, 12.267], [9.312, 5.993, 11.902], [7.41, 8.107, 5.436], [7.438, 3.297, 8.449], [5.311, 2.625, 9.973], [5.612, 6.641, 6.683], [4.87, 7.858, 9.429], [4.523, 9.034, 11.748], [5.364, 5.053, 6.643], [0.502, 3.95, 11.86], [4.424, 2.729, 11.341], [6.166, 9.104, 7.507], [8.04, 3.655, 6.972], [2.892, 3.091, 10.99], [-0.001, 5.19, 9.56], [8.941, 8.316, 9.257], [9.86, 1.13, 7.956], [0.359, 0.126, 12.79], [4.476, 1.229, 11.935], [0.691, 2.459, 9.829], [2.357, 2.89, 5.45], [8.462, 9.716, 9.945], [8.011, 6.981, 11.606], [6.804, 4.389, 6.162], [1.388, 2.666, 11.317], [1.598, 4.3, 7.459], [8.248, 2.128, 17.745], [5.981, 8.136, 6.199], [6.75, 10.538, 11.762], [1.528, 5.65, 5.248], [5.216, 10.434, 11.3], [9.491, 1.085, 6.369], [6.069, 3.786, 9.177], [8.904, 10.156, 5.917], [3.611, 9.394, 7.695], [0.962, 7.053, 5.93], [5.037, 3.981, 12.17], [10.463, 8.066, 9.77], [8.028, 7.154, 9.975], [1.131, 10.391, 9.564], [6.348, 4.998, 10.198], [8.214, 9.92, 11.572], [3.996, 7.82, 10.803], [8.875, 8.168, 7.643], [4.966, 9.235, 8.586], [0.256, 5.11, 7.962], [4.26, 6.352, 11.418], [10.275, 5.079, 11.104], [3.306, 9.262, 6.096], [1.129, 9.007, 10.408], [5.137, 10.43, 9.652], [8.444, 2.309, 6.149], [2.566, 6.072, 24.064], [1.267, 8.527, 18.934], [2.562, 0.823, 24.067], [3.857, 8.152, 18.782], [6.064, 8.512, 24.122], [9.288, 2.442, 20.041], [4.311, 0.862, 22.112], [5.976, 6.835, 17.197], [9.564, 4.701, 22.592], [4.314, 2.115, 23.696], [0.815, 7.364, 23.694], [9.406, 3.858, 18.392], [7.813, 7.365, 23.694], [4.226, 2.62, 18.38], [0.662, 6.617, 20.103], [9.556, -0.053, 20.508], [7.813, 0.865, 22.112], [0.814, 2.114, 23.695], [0.459, 1.36, 19.931], [2.564, 8.512, 24.126], [2.639, 4.859, 20.51], [0.815, 3.586, 22.306], [0.81, 0.863, 22.11], [2.564, 3.264, 24.124], [9.562, 6.069, 24.064], [7.811, 6.114, 22.11], [3.761, 9.518, 14.669], [1.53, 6.422, 16.525], [6.062, 6.071, 24.064], [9.564, 3.26, 24.118], [7.872, 7.89, 18.473], [2.566, 9.951, 22.597], [4.035, 0.416, 16.359], [6.064, 0.822, 24.067], [6.064, 4.701, 22.593], [0.727, 2.98, 18.446], [9.786, 5.062, 20.121], [7.922, 6.565, 19.907], [4.386, 1.14, 19.864], [7.813, 8.838, 22.306], [6.064, 9.951, 22.597], [9.564, 8.509, 24.118], [6.064, 3.263, 24.121], [7.765, 0.923, 20.092], [4.312, 6.112, 22.107], [9.548, 7.573, 20.452], [5.876, 4.947, 20.502], [6.095, 3.988, 16.655], [4.299, 5.119, 18.49], [4.314, 3.585, 22.307], [4.313, 7.363, 23.694], [4.816, 0.124, 18.208], [3.28, 7.327, 15.898], [7.814, 2.115, 23.695], [0.519, 9.993, 16.255], [5.88, 3.89, 18.771], [4.314, 8.836, 22.308], [2.451, 2.024, 20.042], [6.103, 8.69, 18.413], [4.296, 6.327, 20.067], [9.565, 9.95, 22.595], [0.818, 8.837, 22.308], [2.564, 4.7, 22.594], [7.813, 3.587, 22.305], [6.1, -0.309, 20.414], [7.663, 4.875, 18.63], [6.19, 2.254, 19.958], [5.99, 7.452, 20.051], [2.157, 3.685, 13.88], [9.564, 0.818, 24.067], [0.813, 6.112, 22.11], [2.917, 2.034, 15.667], [2.27, -0.095, 16.994], [9.545, 5.322, 15.906], [10.143, 0.492, 18.016], [4.38, 3.922, 14.952], [8.904, 0.216, 15.994], [2.626, 8.638, 19.571], [0.589, -0.041, 14.326], [2.389, 4.365, 16.373], [0.269, 5.624, 15.043], [5.605, 1.732, 15.533], [8.341, 6.13, 15.375], [5.773, 3.214, 15.326], [0.57, 8.112, 16.221], [2.572, 3.811, 18.754], [4.358, 8.274, 15.342], [5.313, 7.376, 14.521], [2.84, 9.998, 20.27], [1.712, 5.883, 18.422], [8.687, 0.698, 17.398], [7.625, -0.101, 18.198], [9.986, 5.79, 17.341], [5.184, 9.039, 16.438], [2.58, 7.539, 20.695], [6.714, 3.844, 14.35], [6.361, 5.943, 15.65], [2.825, 3.467, 15.172], [9.218, 3.867, 16.179]]}, "run_times": ["melt and quench of 2 cells with the learned potential PET-MAD, 64 runs (171 atoms): 2,041 to 5,690 s each on 4 vCPUs (AMD EPYC, Intel Xeon).", "r²SCAN relaxation, 128 runs (171 atoms): 149 to 889 s each on 16 vCPUs (AMD EPYC, Intel Xeon).", "HSE06 single point, 4 runs (171 atoms): 454 to 640 s each on 16 vCPUs (AMD EPYC, Intel Xeon)."]}